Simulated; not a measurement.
{"formula": "YbCd2", "space_group": "P6_3/mmc", "property": "plasma frequency and Fermi velocity", "method": {"name": "r²SCAN", "program": "The DFT code and BoltzTraP2 26.3.1", "known_error": "In our tests on 28 metals, its plasma frequencies missed the measured ones by 13% in the median and were mostly too high, most of all in the magnets Fe and FeSn, at 1.7 and 2.6 times the measured."}, "notes": ["BoltzTraP2 interpolated the bands from 960 irreducible k-points. The sums over the Fermi surface are at 300 K, without spin–orbit coupling. The plasma frequency is Drude's, unscreened. All electrons are taken to have one mean free path λ, which isn't calculated. Correlations that make electrons heavier are left out.", "The remaining notes are on the crystal's structure and ground state.", "r²SCAN binds trivalent Yb too weakly, by about 0.6 eV for each Yb atom beyond its usual error, and divalent YbCl₂ by 0.4, in our tests against measurement. It also puts Yb's filled 4f levels too high, which narrows the gap of a compound of divalent Yb or closes it."], "caution": "The crystal's structure or ground state is in some doubt; see the notes after the results.", "values": {"plasma_frequency_eV": 3.63, "rms_fermi_velocity_1e5_m_per_s": 4.3, "resistivity_times_mean_free_path_1e-16_ohm_m2": 17.4, "lowest_plasma_frequency_eV": 3.33, "highest_plasma_frequency_eV": 3.77, "resistivity_times_mean_free_path_along_best_axis_1e-16_ohm_m2": 16.4, "resistivity_times_mean_free_path_along_worst_axis_1e-16_ohm_m2": 19.6}, "structure": {"cell": {"a": 5.939, "c": 9.488}, "sites": [["Yb", "4f", "1/3", "2/3", 0.0598], ["Cd", "2a", 0, 0, 0], ["Cd", "6h", 0.8296, 0.6592, 0.25]], "relaxed_in": "r²SCAN", "starting_structure": "a calculated one from the Materials Project"}, "ground_state": {"method": "r²SCAN", "program": "dft", "energy_above_hull_meV_per_atom": 5, "magnetic_order": "none"}, "notes_on_the_results": {"notes": ["The plasma frequency is 3.77 eV in the ab plane and 3.33 along c, with a root mean square of 3.63. On their own k-mesh, these sums have 0.66 states per eV and atom at the Fermi level.", "The resistivity times λ is 16.4 × 10⁻¹⁶ Ω m² in the ab plane and 19.6 along c, with a harmonic mean of 17.4.", "The remaining notes are on the crystal's structure and ground state.", "The crystal lies 5 meV per atom above another structure of this formula, one built by analogy in space group P6/mmm.", "Spin–orbit coupling takes the ground state's density of states at the Fermi level from 0.72 to 1.60 per eV per atom. So large a change may come from a sharp peak, and is then unreliable."]}, "run_times": {"this_property": ["r²SCAN single point with band energies (12 atoms, 245 k-points, bands at 30 k-points): 25 s on 4 vCPUs (AMD EPYC).", "r²SCAN single point with band energies, 8 runs (12 atoms, 245 k-points): from 13 s (bands at 64 k-points) to 50 s (bands at 960 k-points) on 16 vCPUs (AMD EPYC), summing to 4.2 min.", "BoltzTraP2, band interpolation and Boltzmann transport, 5 runs (12 atoms): from 8 s (34 bands, 30 irreducible k-points) to 27 s (35 bands, 960 irreducible k-points) on 4 vCPUs (Intel Xeon), summing to 90 s.", "Together these used 74 vCPU-minutes."]}}